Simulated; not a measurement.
{"formula": "TaRuPd2", "space_group": "P4/mmm", "property": "Bader charges", "method": {"name": "r²SCAN, with Bader's analysis of the density", "program": "our DFT code", "known_error": "In our tests on over 100 crystals, our DFT code's and VASP's mean charges of an element differed by 0.01 e in the median, and by about 0.3 e at most, in perchlorates, where our DFT code's match a calculation with all the electrons."}, "notes": ["A Bader charge is not an oxidation state: in a salt it's usually smaller, and in an alloy it also counts how the atoms share the space.", "Our own script averages the atoms' charges, and gives any maximum of the density on a bond between two like atoms of a non-metal or metalloid to those atoms.", "Electrons between the atoms, as in an electride, count as an atom's unless the density has a maximum there.", "The values leave out spin–orbit coupling."], "structure": {"cell": {"a": 3.828, "c": 4.065}, "sites": [["Ta", "1a", 0, 0, 0], ["Ru", "1c", 0.5, 0.5, 0], ["Pd", "2e", 0, 0.5, 0.5]], "relaxed_in": "r²SCAN", "starting_structure": "a calculated one, made by putting other elements into a structure from the Materials Project or the Crystallography Open Database and relaxing it with the learned potential PET-OMat"}, "values": {"mean_charges_e": {"Ta": 1.52, "Ru": -0.43, "Pd": -0.54}, "mean_basin_volumes_Å3": {"Ta": 12.8, "Ru": 15.9, "Pd": 15.5}}, "ground_state": {"method": "r²SCAN", "program": "our DFT code", "energy_above_hull_meV_per_atom": 57, "magnetic_order": "none"}, "run_times": {"this_property": ["Our DFT code, r²SCAN single point with Bader charges (4 atoms, 3,528 k-points): 19 s on 4 vCPUs (AMD EPYC)."]}}